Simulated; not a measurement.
{"formula": "C24H20N4", "space_group": "I-42m", "property": "band gap", "method": {"name": "HSE06, without phonons or spin–orbit coupling, but for the values that name the coupling", "program": "dft", "known_error": ""}, "notes": ["HSE06's band edges were sought on its k-mesh, at points where the ground state's bands lie at or near their edges, and where its own levels pointed to a narrower gap. So a place that symmetry doesn't fix is usually taken from those bands, and is only rough.", "Coordinates of k are in the reciprocal axes of the conventional cell."], "values": {"band_gap_eV": 3.9, "gap_type": "indirect", "valence_top_at": "near k = (0.5, 0, 0)", "conduction_bottom_at": "zone-boundary point k = (0.5, 0.5, 0)", "least_direct_gap_eV": 3.95, "least_direct_gap_at": "zone-boundary point k = (0.5, 0.5, 0)", "band_gap_with_spin_orbit_eV": 3.9}, "structure": {"cell": {"a": 7.122, "c": 17.276}, "sites": [["C", "8f", 0.2462, 0, 0], ["C", "8i", 0.0699, 0.0699, 0.3963], ["C", "8i", 0.0707, 0.0707, 0.1159], ["C", "8i", 0.071, 0.071, 0.2561], ["C", "8i", 0.1391, 0.1391, 0.3278], ["C", "8i", 0.1393, 0.1393, 0.1846], ["H", "8i", 0.1223, 0.1223, 0.4511], ["H", "8i", 0.2469, 0.2469, 0.1835], ["H", "8i", 0.2469, 0.2469, 0.3273], ["H", "16j", 0.0722, 0.336, 0.9582], ["N", "8i", 0.1408, 0.1408, 0.0439]], "relaxed_in": "r²SCAN+rVV10", "starting_structure": "a measured one from the Crystallography Open Database"}, "ground_state": {"method": "r²SCAN+rVV10", "program": "dft", "energy_above_hull_meV_per_atom": 202, "band_gap_eV": 2.85, "magnetic_order": "none"}, "notes_on_the_results": {"notes": ["Spin–orbit coupling doesn't change the gap in r²SCAN on this structure, and so is taken not to change HSE06's."]}, "run_times": {"this_property": ["HSE06 single point with band energies (48 atoms, 32 k-points, bands at 2 k-points): 42 s on 16 vCPUs (AMD EPYC).", "r²SCAN single point (48 atoms, 32 k-points): 13 s on 4 vCPUs (AMD EPYC).", "r²SCAN single point (48 atoms, 147 k-points): 13 s on 16 vCPUs (AMD EPYC).", "r²SCAN single point with band energies, 2 runs (48 atoms, 32 k-points): 12 s (bands at 19 k-points) and 17 s (bands at 41 k-points) on 16 vCPUs (AMD EPYC).", "r²SCAN+SOC single point with band energies (48 atoms, 32 k-points, with a search for the band edges over many further k-points): 54 s on 16 vCPUs (AMD EPYC).", "Together these used 38 vCPU-minutes.", "Of these, the runs added for a study of the band edges with spin–orbit coupling (methods run: r²SCAN, r²SCAN+SOC) used 26 vCPU-minutes.", "A calculation may also rest on runs that weren't added for it."]}}